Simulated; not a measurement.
{"formula": "Cs2ZnGe3S8", "space_group": "P2_1/c", "property": "formation and cohesive energy", "units": {"formation energy": "eV per atom", "cohesive energy": "eV per atom"}, "notes": ["These energies are for 0 K, without zero-point motion, and without spin–orbit coupling unless their method names it.", "The starting structure is a calculated one from the Open Quantum Materials Database, with 56 atoms in the primitive cell.", "A method without structure_from relaxed the crystal itself. Its time sums all of its runs on this crystal, with any search of magnetic orders. A method with structure_from starts from that ground state, whose runs its time leaves out, and so does one with relaxed_again_from, which then relaxes the crystal by its own method. Runs on elements and free atoms, which many crystals share, are mostly left out too. Machines differ, so like runs' times can differ severalfold. K-points are counted before symmetry."], "caution": "Some of these results are doubtful; see the notes after them.", "calculated": {"the local density approximation": [{"method": "LDA", "program": "our DFT code", "notes": ["Its PAW files were made for PBE, and in tests two programs' LDA formation energies typically differed by 0.01 eV per atom, and by 0.02 in oxides."], "values": {"formation energy": -0.752}, "vCPU_hours": 2.1, "longest_run": "Our DFT code, LDA single point with band energies (56 atoms, 8 k-points, bands at 27 k-points): 3.3 min on 16 vCPUs (Intel Xeon)"}], "GGAs": [{"method": "BLYP", "program": "our DFT code", "values": {"formation energy": -0.753}, "vCPU_hours": 1.6, "longest_run": "Our DFT code, BLYP relaxation (56 atoms, 8 k-points, 11 steps): 69 s on 16 vCPUs (Intel Xeon)"}, {"method": "PBE", "program": "VASP 6.6.1", "values": {"formation energy": -0.736}}, {"method": "PBE", "program": "our DFT code", "values": {"formation energy": -0.74}, "vCPU_hours": 1.4, "longest_run": "Our DFT code, PBE single point (56 atoms, 36 k-points): 63 s on 16 vCPUs (Intel Xeon)"}, {"method": "PBEsol", "program": "our DFT code", "values": {"formation energy": -0.743}, "vCPU_hours": 2.0, "longest_run": "Our DFT code, PBEsol single point (56 atoms, 8 k-points, spin-polarised): 3.5 min on 16 vCPUs (Intel Xeon)"}, {"method": "PBEsol", "program": "VASP 6.6.1", "values": {"formation energy": -0.741}}, {"method": "revPBE", "program": "our DFT code", "caution": "Some of these results are doubtful; see the notes after them.", "values": {"formation energy": -0.718}, "vCPU_hours": 1.3, "longest_run": "Our DFT code, revPBE single point with band energies (56 atoms, 6 k-points, bands at 33 k-points): 56 s on 16 vCPUs (Intel Xeon)"}, {"method": "RPBE", "program": "our DFT code", "caution": "Some of these results are doubtful; see the notes after them.", "values": {"formation energy": -0.721}, "vCPU_hours": 2.1, "longest_run": "Our DFT code, RPBE single point (56 atoms, 8 k-points, spin-polarised): 3.5 min on 16 vCPUs (Intel Xeon)"}], "GGAs with dispersion forces": [{"method": "BEEF-vdW", "program": "VASP 6.6.1", "caution": "Some of these results are doubtful; see the notes after them.", "values": {"formation energy": -0.772}}, {"method": "optB86b-vdW", "program": "VASP 6.6.1", "caution": "Some of these results are doubtful; see the notes after them.", "values": {"formation energy": -0.781}}, {"method": "optB88-vdW", "program": "VASP 6.6.1", "caution": "Some of these results are doubtful; see the notes after them.", "values": {"formation energy": -0.799}}, {"method": "PBE+D3", "program": "our DFT code", "caution": "Some of these results are doubtful; see the notes after them.", "values": {"formation energy": -0.762}, "vCPU_hours": 1.7, "longest_run": "Our DFT code, PBE+D3 single point (56 atoms, 8 k-points, spin-polarised): 71 s on 16 vCPUs (Intel Xeon)"}, {"method": "rev-vdW-DF2", "program": "VASP 6.6.1", "caution": "Some of these results are doubtful; see the notes after them.", "values": {"formation energy": -0.769}}, {"method": "revPBE+D3", "program": "our DFT code", "caution": "Some of these results are doubtful; see the notes after them.", "values": {"formation energy": -0.763}, "vCPU_hours": 1.6, "longest_run": "Our DFT code, revPBE+D3 single point with band energies (56 atoms, 8 k-points, bands at 17 k-points): 56 s on 16 vCPUs (Intel Xeon)"}, {"method": "rVV10", "program": "VASP 6.6.1", "caution": "Some of these results are doubtful; see the notes after them.", "values": {"formation energy": -0.761}}, {"method": "vdW-DF-cx", "program": "VASP 6.6.1", "caution": "Some of these results are doubtful; see the notes after them.", "values": {"formation energy": -0.774}}, {"method": "vdW-DF2", "program": "VASP 6.6.1", "caution": "Some of these results are doubtful; see the notes after them.", "values": {"formation energy": -0.79}}, {"method": "vdW-DF3-opt2", "program": "VASP 6.6.1", "caution": "Some of these results are doubtful; see the notes after them.", "values": {"formation energy": -0.769}}], "meta-GGAs": [{"method": "LAK", "program": "VASP 6.6.1", "caution": "Some of these results are doubtful; see the notes after them.", "values": {"formation energy": -0.89}}, {"method": "MS2", "program": "VASP 6.6.1", "caution": "Some of these results are doubtful; see the notes after them.", "values": {"formation energy": -0.824}}, {"method": "revTPSS", "program": "VASP 6.6.1", "notes": ["In our tests this functional took one or more elements, which it isn't run on, to energies that seem too low by over 0.1 eV per atom. A compound could do the same."], "values": {"formation energy": -0.768}}, {"method": "r²SCAN", "program": "our DFT code", "caution": "Some of these results are doubtful; see the notes after them.", "values": {"formation energy": -0.861, "cohesive energy": 3.58}, "vCPU_hours": 3.4, "longest_run": "Our DFT code, r²SCAN single point (56 atoms, 8 k-points, spin-polarised): 4.5 min on 16 vCPUs (Intel Xeon)"}, {"method": "r²SCAN", "program": "VASP 6.6.1", "caution": "Some of these results are doubtful; see the notes after them.", "values": {"formation energy": -0.86, "cohesive energy": 3.56}}, {"method": "r²SCAN+D3", "program": "our DFT code", "caution": "Some of these results are doubtful; see the notes after them.", "values": {"formation energy": -0.863}, "vCPU_hours": 1.7, "longest_run": "Our DFT code, r²SCAN+D3 single point (56 atoms, 8 k-points, spin-polarised): 68 s on 16 vCPUs (Intel Xeon)"}, {"method": "r²SCAN+D4", "program": "our DFT code", "caution": "Some of these results are doubtful; see the notes after them.", "values": {"formation energy": -0.856}, "vCPU_hours": 2.8, "longest_run": "Our DFT code, r²SCAN+D4 single point (56 atoms, 8 k-points, spin-polarised): 4.3 min on 16 vCPUs (Intel Xeon)"}, {"method": "r²SCAN+rVV10", "program": "our DFT code", "caution": "Some of these results are doubtful; see the notes after them.", "values": {"formation energy": -0.865, "cohesive energy": 3.72}, "vCPU_hours": 2.1, "longest_run": "Our DFT code, r²SCAN+rVV10 single point with band energies (56 atoms, 8 k-points, bands at 34 k-points): 1.8 min on 16 vCPUs (Intel Xeon)"}, {"method": "r²SCAN-L", "program": "VASP 6.6.1", "notes": ["In our tests this functional took one or more elements, which it isn't run on, to energies that seem too low by over 0.1 eV per atom. A compound could do the same."], "caution": "Some of these results are doubtful; see the notes after them.", "values": {"formation energy": -0.83}}, {"method": "SCAN", "program": "VASP 6.6.1", "caution": "Some of these results are doubtful; see the notes after them.", "values": {"formation energy": -0.846}}], "hybrid functionals": [{"method": "B3LYP", "program": "our DFT code", "caution": "Some of these results are doubtful; see the notes after them.", "values": {"formation energy": -0.843}, "vCPU_hours": 8.9, "longest_run": "Our DFT code, B3LYP relaxation (56 atoms, 4 k-points, 2 steps): 4.7 min on 32 vCPUs (Intel Xeon)"}, {"method": "HSE06", "program": "our DFT code", "caution": "Some of these results are doubtful; see the notes after them.", "values": {"formation energy": -0.828}, "vCPU_hours": 11, "longest_run": "Our DFT code, HSE06 relaxation (56 atoms, 4 k-points, 2 steps): 5.5 min on 32 vCPUs (Intel Xeon)"}, {"method": "HSE06", "program": "VASP 6.6.1", "caution": "Some of these results are doubtful; see the notes after them.", "values": {"formation energy": -0.819}}, {"method": "HSE06+D3", "program": "our DFT code", "caution": "Some of these results are doubtful; see the notes after them.", "values": {"formation energy": -0.864}, "vCPU_hours": 4.9, "longest_run": "Our DFT code, HSE06+D3 relaxation (56 atoms, 6 k-points, 7 steps): 3.0 min on 32 vCPUs (AMD EPYC)"}, {"method": "HSEsol", "program": "our DFT code", "caution": "Some of these results are doubtful; see the notes after them.", "values": {"formation energy": -0.831}, "vCPU_hours": 22, "longest_run": "Our DFT code, HSEsol relaxation (56 atoms, 4 k-points, 5 steps): 19 min on 32 vCPUs (AMD EPYC)"}, {"method": "PBE0", "program": "our DFT code", "caution": "Some of these results are doubtful; see the notes after them.", "values": {"formation energy": -0.837}, "vCPU_hours": 7.0, "longest_run": "Our DFT code, r²SCAN single point (56 atoms, 8 k-points, spin-polarised): 4.5 min on 16 vCPUs (Intel Xeon)"}, {"method": "r²SCAN0", "program": "our DFT code", "caution": "Some of these results are doubtful; see the notes after them.", "values": {"formation energy": -0.908}, "vCPU_hours": 6.7, "longest_run": "Our DFT code, r²SCAN0 relaxation (56 atoms, 4 k-points, 6 steps): 4.8 min on 32 vCPUs (AMD EPYC)"}, {"method": "r²SCANh", "program": "our DFT code", "caution": "Some of these results are doubtful; see the notes after them.", "values": {"formation energy": -0.881}, "vCPU_hours": 5.4, "longest_run": "Our DFT code, r²SCAN single point (56 atoms, 8 k-points, spin-polarised): 4.5 min on 16 vCPUs (Intel Xeon)"}]}, "without_a_value": [{"methods": ["AM05 in VASP"], "why": "It ran, and gave no value of this that we count. Its report says: Elemental S couldn't be calculated in AM05, so there is no formation energy."}, {"methods": ["r²SCAN in ABINIT"], "why": "It gave no result. Our own script stopped ABINIT's run of band energies, because its log had been silent for 30 minutes. But ABINIT logs only the first k-point of such a run, so it was probably still working. That is listed as an error, though the stop was ours."}, {"methods": ["OFR2 in VASP"], "why": "Our set-up doesn't run it."}], "notes_on_the_results": {"notes_on_several_methods": [{"methods": ["PBEsol in VASP 6.6.1", "revPBE", "RPBE", "BEEF-vdW", "optB86b-vdW", "optB88-vdW", "PBE+D3", "rev-vdW-DF2", "revPBE+D3", "rVV10", "vdW-DF-cx", "vdW-DF2", "vdW-DF3-opt2", "LAK", "MS2", "r²SCAN", "r²SCAN+D3", "r²SCAN+D4", "r²SCAN+rVV10", "r²SCAN-L", "SCAN", "B3LYP", "HSE06", "HSE06+D3", "HSEsol", "PBE0", "r²SCAN0", "r²SCANh"], "note": "Its relaxation moved far from the starting structure, so its bonding may differ from the real crystal's."}]}}